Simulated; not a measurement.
{"material": "amorphous SiO₂/largely crystalline HfO₂ with an oxide layer of 75% Yb and 25% Ba", "family": "dipole layers between amorphous silica and largely crystalline hafnia", "design": {"dopant": "Ba", "codopant": "Yb", "share": 75}, "added_cations_1e14_per_cm2": {"Ba": 1.81, "Yb": 5.44}, "method": "Learned potentials made this structure. NEP89 quenched the two films, and PET-MAD relaxed them, and then, with every mass set to 25 u, melted the middle of the stack at 5000 K, held it at 3200 K for 4.5 ps, cooled it to 1400 K in 9 ps and then to 100 K, and relaxed it. r²SCAN in VASP at 420 eV (PAW, Γ point, dipole correction) then relaxed it for up to 12 steps, towards 0.12 eV/Å. Atoms tagged 0 stayed where the potentials put them, and those tagged 2 moved as one body. A threshold shift is the vacuum step of a blank, which is the same stack with a layer of HfO₂, less this stack's. The learned potential is poor for open 4f shells, so it melted Lu in place of Yb, and only the DFT relaxation tells the two apart. There Yb is trivalent, with its 4f electrons held in the core, so their levels are left out of the gap. Our DFT code has no PAW file of Eu, Gd or Yb with 4f in the core, so VASP calculated these cells. The undoped ones are our DFT code's.", "check_against_measurements": "This method missed its check: for six elements, differences between mean shifts were 0.32 V off, where 0.25 was allowed and predicting no change gives 0.44. That supports a large change's direction, and not its size. The other quantities are unchecked. No measured shift was compared for Ba. No measured shift was compared for Yb.", "limits": "There is no silicon channel, gate metal or fixed charge, and the layer was put at the interface by hand. The potentials have no explicit long-range electrostatics. PET-MAD's energies favour large dipoles more than r²SCAN's do, so it probably exaggerates differences between layers. The slab's free faces can set its gap. The melt's height is fixed by an assumed volume for each oxide, which the added thickness mostly repeats.", "note": "This is one small glass. Its step scatters from glass to glass by 0.6 to 1.2 V, depending on the layer, so only the mean of many is a prediction. A state's shares are of its weight inside VASP's PAW spheres, and another division would give other shares.", "zero_of_the_shifts": "The blank only adds HfO₂ to HfO₂, which should shift nothing, yet its vacuum step lies 0.26 ± 0.05 V from that of the stack with no layer, for an unknown cause. So the zero of these shifts is unsure by about that much, and those from the blank were mostly more negative than the measured ones.", "threshold_shift_of_all_cells_V": {"mean": -0.688, "standard_error": 0.084, "cells": 128, "mean_from_the_stack_with_no_layer": -0.423}, "r2SCAN": {"vacuum_step_hafnia_less_silica_eV": -1.409, "slab_gap_eV": 3.91, "highest_filled_state_shares": {"O": 0.92, "Si": 0.01, "Hf": 0.05, "Ba": 0.0, "Yb": 0.03}, "lowest_empty_state_shares": {"O": 0.15, "Si": 0.0, "Hf": 0.84, "Ba": 0.0, "Yb": 0.01}, "threshold_shift_V": -0.116, "largest_force_left_eV_per_angstrom": 0.106, "dopants": {"Ba": {"effective_coordination_number": 6.66, "oxygen_bond_angstrom": 2.876, "share_of_its_oxygens_on_Si": 0.69, "share_of_its_oxygens_on_Hf": 0.31}, "Yb": {"effective_coordination_number": 5.01, "oxygen_bond_angstrom": 2.196, "share_of_its_oxygens_on_Si": 0.33, "share_of_its_oxygens_on_Hf": 0.7}}, "Si_O_Si_bridges": 43, "oxygens_on_one_Si": 11, "O_O_bonds": 0}, "structure_from_the_learned_potentials": {"cell_angstrom": [10.5, 10.5, 29.0], "elements": "O Si Si O O O Si O O O O Si O Si Si O Si Si O O O Si Si O O O O O O O O O Si O O O Si Si O O O Si O O O O Si O Si O Si O O O O Si O O Si Si O O Si Si O O Si O Si O O O Hf O O Hf O O Hf O O O Hf Hf Hf O O Hf O O Hf O O Hf O O O Hf O O O O O O Hf Hf O O O O O O O O O O O Hf Hf O O O O O O Hf Hf O O Hf O O Hf Hf Hf O O O O Hf O Hf Hf Hf Ba Yb Yb O O O Yb O Yb Ba O O O O O Yb O Yb O", "tags": "1101111001111010111110111011011110010100000000110000011001111100100100001221221122211221221112221111111221112112122212211121221222112222211112211111111111111111111", "positions_angstrom": [[1.59, 2.552, 9.421], [1.611, 8.064, 9.334], [0.545, 3.571, 8.73], [3.688, 1.086, 14.363], [10.098, 4.218, 9.983], [1.67, 0.944, 11.494], [2.64, 1.794, 10.457], [4.433, 6.752, 5.143], [5.133, 9.379, 5.639], [8.03, 9.164, 9.817], [4.851, 5.467, 9.385], [8.628, 4.942, 10.351], [8.55, 1.654, 17.922], [8.955, 9.348, 6.779], [6.658, 9.437, 10.574], [5.259, 4.156, 5.199], [9.944, 9.257, 14.31], [6.965, 9.09, 13.608], [10.143, 0.188, 15.28], [3.556, 0.735, 9.576], [8.349, 9.839, 13.839], [8.358, 6.497, 8.033], [3.322, 7.988, 11.946], [8.093, 5.185, 11.849], [3.538, 2.749, 11.336], [4.256, 7.725, 7.58], [8.783, 6.392, 9.583], [0.13, 9.59, 12.82], [6.817, 6.023, 7.956], [3.665, 9.436, 12.664], [0.571, 2.666, 15.445], [2.184, 5.455, 18.487], [4.999, 0.09, 9.338], [9.848, 2.943, 7.755], [9.446, 10.3, 7.993], [4.642, 7.127, 11.697], [4.066, 5.213, 5.577], [0.205, 0.486, 12.008], [5.896, 3.523, 7.609], [5.955, 1.586, 5.683], [10.474, 4.151, 5.466], [6.244, 3.152, 6.063], [1.408, 8.662, 7.816], [2.59, 8.597, 5.575], [10.284, 9.016, 5.854], [8.441, 7.936, 7.353], [9.953, 1.742, 14.735], [0.087, 8.502, 9.821], [6.064, 0.06, 6.297], [7.864, 3.404, 5.876], [1.165, 8.214, 6.283], [2.559, 4.74, 5.129], [1.379, 4.453, 7.632], [9.777, 0.398, 10.657], [10.248, 1.674, 13.075], [1.242, 4.994, 6.08], [0.971, 6.608, 6.112], [2.393, 6.617, 9.046], [4.172, 10.093, 14.033], [9.53, 9.726, 9.547], [5.312, 9.011, 9.749], [7.295, 4.164, 9.685], [9.262, 3.897, 6.541], [3.867, 6.323, 8.37], [2.493, 8.519, 10.618], [5.434, 0.229, 7.797], [4.122, 8.143, 5.982], [0.95, 8.699, 15.014], [6.134, 4.733, 8.67], [9.126, 5.378, 7.183], [7.634, 10.082, 6.14], [3.843, 5.244, 7.176], [5.457, 2.097, 19.458], [5.6, 7.688, 22.054], [5.598, 10.411, 21.861], [2.216, 7.163, 14.993], [9.099, 7.687, 22.053], [7.351, 5.201, 23.816], [9.171, 5.754, 19.554], [7.256, 1.615, 20.232], [9.102, 10.41, 21.861], [0.348, 2.76, 23.866], [9.099, 3.908, 23.442], [9.088, 2.466, 19.697], [5.131, 4.713, 15.519], [3.848, 5.202, 23.816], [9.097, 2.437, 22.053], [2.172, 7.452, 19.226], [3.848, 8.01, 23.868], [7.349, 2.76, 23.871], [7.994, 7.359, 16.279], [3.942, 6.678, 20.285], [10.351, 4.062, 19.325], [9.1, 9.157, 23.444], [0.35, 8.009, 23.867], [0.35, 10.452, 23.818], [7.02, 9.421, 19.481], [2.228, 4.098, 19.87], [5.719, 3.693, 18.075], [5.29, 4.747, 13.586], [7.186, 6.636, 20.242], [5.634, 0.959, 17.799], [8.972, 9.097, 17.262], [0.348, 5.202, 23.816], [2.1, 3.907, 23.442], [4.492, 8.102, 16.954], [0.235, 1.454, 20.212], [3.356, 3.642, 15.928], [7.349, 10.45, 23.818], [4.234, 3.852, 20.063], [5.851, 2.788, 15.544], [9.101, 5.161, 21.858], [1.161, 9.139, 19.123], [2.1, 10.41, 21.861], [5.6, 5.162, 21.86], [5.6, 2.436, 22.055], [1.314, 5.512, 15.264], [5.6, 3.908, 23.443], [7.349, 6.572, 22.342], [5.56, 6.776, 18.297], [3.92, 1.159, 20.231], [7.736, 4.203, 19.513], [2.1, 2.436, 22.053], [4.119, 6.492, 15.786], [3.849, 2.76, 23.869], [3.849, 1.321, 22.344], [5.766, 5.144, 19.524], [7.35, 8.009, 23.87], [2.098, 5.161, 21.859], [2.1, 9.157, 23.443], [8.993, 6.319, 17.709], [6.444, 8.797, 16.736], [0.348, 6.572, 22.341], [5.6, 9.158, 23.444], [0.348, 1.321, 22.343], [2.099, 7.688, 22.051], [3.849, 10.451, 23.819], [2.31, 7.795, 17.172], [2.196, 2.721, 18.515], [7.486, 10.269, 17.83], [4.039, 8.835, 18.858], [7.348, 1.322, 22.344], [3.849, 6.572, 22.342], [5.617, 8.175, 19.922], [6.48, 2.338, 12.964], [6.313, 6.298, 12.561], [7.549, 3.274, 16.652], [6.699, 7.632, 14.265], [7.024, 5.37, 16.032], [6.824, 8.707, 12.004], [3.934, 1.633, 16.413], [2.331, 0.419, 17.257], [0.775, 9.522, 16.986], [2.217, 3.49, 13.329], [5.828, 10.231, 13.901], [3.872, 9.109, 15.298], [9.255, 7.822, 14.872], [2.43, 7.123, 13.016], [0.437, 6.617, 20.185], [2.058, 0.577, 19.401], [8.482, 2.358, 14.949], [1.48, 4.071, 16.791], [6.189, 0.553, 10.489]]}, "structure_after_r2SCAN": {"cell_angstrom": [10.5, 10.5, 29.0], "elements": "O Si Si O O O Si O O O O Si O Si Si O Si Si O O O Si Si O O O O O O O O O Si O O O Si Si O O O Si O O O O Si O Si O Si O O O O Si O O Si Si O O Si Si O O Si O Si O O O Hf O O Hf O O Hf O O O Hf Hf Hf O O Hf O O Hf O O Hf O O O Hf O O O O O O Hf Hf O O O O O O O O O O O Hf Hf O O O O O O Hf Hf O O Hf O O Hf Hf Hf O O O O Hf O Hf Hf Hf Ba Yb Yb O O O Yb O Yb Ba O O O O O Yb O Yb O", "tags": "1101111001111010111110111011011110010100000000110000011001111100100100001221221122211221221112221111111221112112122212211121221222112222211112211111111111111111111", "positions_angstrom": [[1.627, 2.618, 9.444], [1.635, 8.086, 9.326], [0.545, 3.571, 8.73], [3.699, 1.315, 14.209], [10.096, 4.229, 9.976], [1.788, 1.007, 11.468], [2.719, 1.89, 10.449], [4.433, 6.752, 5.143], [5.133, 9.379, 5.639], [8.093, 9.23, 9.841], [4.85, 5.464, 9.382], [8.635, 4.956, 10.355], [8.683, 1.914, 17.635], [8.955, 9.348, 6.779], [6.712, 9.556, 10.547], [5.259, 4.156, 5.199], [9.966, 9.432, 14.213], [6.978, 9.33, 13.573], [10.242, 0.409, 15.132], [3.607, 0.838, 9.548], [8.368, 10.055, 13.831], [8.358, 6.497, 8.033], [3.417, 8.153, 11.852], [8.104, 5.227, 11.849], [3.64, 2.866, 11.293], [4.256, 7.725, 7.58], [8.783, 6.404, 9.582], [0.13, 9.737, 12.72], [6.817, 6.023, 7.956], [3.772, 9.631, 12.498], [0.568, 2.933, 15.291], [2.366, 5.647, 18.362], [5.028, 0.162, 9.334], [9.848, 2.943, 7.755], [9.446, 10.3, 7.993], [4.72, 7.261, 11.617], [4.066, 5.213, 5.577], [0.29, 0.629, 11.922], [5.896, 3.523, 7.609], [5.955, 1.586, 5.683], [10.474, 4.151, 5.466], [6.244, 3.152, 6.063], [1.408, 8.662, 7.816], [2.59, 8.597, 5.575], [10.284, 9.016, 5.854], [8.441, 7.936, 7.353], [10.003, 1.95, 14.565], [0.119, 8.519, 9.833], [6.064, 0.06, 6.297], [7.864, 3.404, 5.876], [1.165, 8.214, 6.283], [2.559, 4.74, 5.129], [1.379, 4.453, 7.632], [9.904, 0.511, 10.546], [10.346, 1.862, 12.925], [1.242, 4.994, 6.08], [0.971, 6.608, 6.112], [2.399, 6.622, 9.065], [4.192, 10.325, 13.884], [9.593, 9.766, 9.543], [5.362, 9.093, 9.753], [7.297, 4.174, 9.692], [9.262, 3.897, 6.541], [3.867, 6.323, 8.37], [2.577, 8.629, 10.518], [5.434, 0.229, 7.797], [4.122, 8.143, 5.982], [0.949, 8.853, 14.925], [6.134, 4.733, 8.67], [9.126, 5.378, 7.183], [7.634, 10.082, 6.14], [3.843, 5.244, 7.176], [5.668, 2.416, 19.216], [5.803, 7.951, 21.746], [5.802, 10.674, 21.552], [2.279, 7.387, 14.894], [9.302, 7.95, 21.744], [7.554, 5.464, 23.507], [9.319, 5.962, 19.257], [7.458, 1.856, 19.95], [9.305, 10.674, 21.553], [0.552, 3.023, 23.557], [9.303, 4.171, 23.134], [9.257, 2.715, 19.372], [5.135, 4.941, 15.387], [4.052, 5.465, 23.507], [9.301, 2.7, 21.744], [2.317, 7.656, 19.04], [4.052, 8.273, 23.559], [7.552, 3.023, 23.562], [7.997, 7.574, 16.068], [4.189, 6.911, 19.996], [10.445, 4.29, 18.78], [9.304, 9.42, 23.136], [0.553, 8.272, 23.559], [0.554, 10.715, 23.51], [7.196, 9.701, 19.195], [2.495, 4.21, 19.646], [5.83, 4.028, 17.823], [5.243, 4.987, 13.454], [7.373, 6.902, 19.955], [5.775, 1.292, 17.575], [9.036, 9.329, 17.002], [0.552, 5.465, 23.507], [2.303, 4.17, 23.134], [4.574, 8.377, 16.757], [0.472, 1.794, 19.913], [3.362, 3.918, 15.722], [7.552, 10.713, 23.51], [4.441, 4.121, 19.857], [5.862, 3.041, 15.353], [9.304, 5.424, 21.55], [1.307, 9.352, 18.965], [2.304, 10.673, 21.552], [5.803, 5.425, 21.551], [5.803, 2.7, 21.747], [1.359, 5.752, 15.149], [5.803, 4.171, 23.134], [7.552, 6.836, 22.034], [5.773, 7.102, 18.01], [4.124, 1.469, 19.962], [7.872, 4.428, 19.287], [2.303, 2.699, 21.744], [4.188, 6.739, 15.657], [4.053, 3.024, 23.56], [4.052, 1.584, 22.035], [5.92, 5.462, 19.258], [7.553, 8.272, 23.561], [2.302, 5.424, 21.551], [2.303, 9.42, 23.135], [9.056, 6.567, 17.463], [6.484, 9.138, 16.503], [0.552, 6.835, 22.033], [5.804, 9.421, 23.136], [0.551, 1.584, 22.034], [2.302, 7.951, 21.743], [4.053, 10.714, 23.51], [2.404, 8.006, 17.026], [2.499, 2.922, 18.205], [7.585, 10.544, 17.527], [4.171, 9.103, 18.669], [7.552, 1.585, 22.036], [4.052, 6.836, 22.033], [5.813, 8.473, 19.654], [6.282, 2.588, 12.728], [6.394, 6.489, 12.52], [7.62, 3.512, 16.362], [6.681, 7.867, 14.224], [7.088, 5.595, 15.774], [6.874, 8.877, 11.993], [3.95, 1.934, 16.254], [2.436, 0.578, 17.052], [0.837, 9.725, 16.847], [2.219, 3.885, 13.172], [5.848, 10.479, 13.806], [3.866, 9.308, 15.112], [9.265, 7.96, 14.662], [2.513, 7.322, 12.931], [0.564, 6.839, 19.908], [2.279, 0.764, 19.168], [8.506, 2.528, 14.716], [1.464, 4.318, 16.674], [6.241, 0.667, 10.431]]}, "run_times": ["melt and quench of 2 cells with the learned potential PET-MAD, 64 runs (163 atoms): 3,443 to 9,035 s each on 4 vCPUs (AMD EPYC, Intel Xeon).", "r²SCAN relaxation in VASP, 128 runs (163 atoms): 1,469 to 5,126 s each on 16 vCPUs (AMD EPYC, Intel Xeon).", "HSE06 single point in VASP, 4 runs (163 atoms): 1,320 to 2,649 s each on 16 vCPUs (AMD EPYC, Intel Xeon)."]}